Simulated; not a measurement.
{"formula": "PdSe", "space_group": "P4_2/m", "property": "orbital make-up of the electronic states", "method": {"name": "r²SCAN, with Löwdin's projections of the states", "program": "our DFT code", "known_error": "In our tests on 61 crystals, our DFT code and VASP agreed within 0.05 eV on a centre and 1 point on a share nine times in ten, but another choice of orbitals often changes a share by 10 to 60% of itself, and typically moves a centre by 0.1 eV, or by 0.3 for an early metal's d and 0.7 for a metal's p."}, "notes": ["Our DFT code projects the states on free atoms' orbitals, made orthogonal by Löwdin's method, and our own script averages over energy, so counts and shares are approximate.", "A shell's centre is the mean energy of the middle 80% of its filled states, over all its element's atoms, and its marks are the means around their 10% and 90% points. Its count includes its share of the bonds, so a formally empty shell has one too.", "Energies are from the Fermi level, and states are counted down to −12 eV, or −17 for Se 4p. A shell may have gaps between its marks, so its centre is a mean and needn't be a level. Weight in a distant band can pull a mark far out, and the centre too.", "Densities of states are of both spins, and are converged to about 5%, except beside narrow peaks and in dips. Those at the Fermi level are averaged over about 0.1 eV, so beside a steep edge they take in its tail.", "The rest of the states lies in shells that aren't named, such as most elements' outer s, or in no orbital, as between the atoms. Most metals' empty p shells aren't projected on, so their neighbours' counts and shares take in part of that weight.", "These states are calculated without spin–orbit coupling, which would split Se 4p."], "caution": "The crystal's structure or ground state is in some doubt; see the notes after the results.", "structure": {"cell": {"a": 6.789, "c": 6.96}, "sites": [["Pd", "2c", 0, 0.5, 0], ["Pd", "2e", 0, 0, 0.25], ["Pd", "4j", 0.4684, 0.26, 0], ["Se", "8k", 0.1934, 0.3077, 0.229]], "relaxed_in": "r²SCAN", "starting_structure": "a calculated one from the Materials Project"}, "values": {"filled_shells": {"Pd 4d": {"electrons_per_atom": 9.0, "centre_eV": -2.37, "lower_mark_eV": -4.8, "upper_mark_eV": -0.8}, "Se 4p": {"electrons_per_atom": 4.3, "centre_eV": -3.36, "lower_mark_eV": -5.5, "upper_mark_eV": -0.6}}, "states_at_the_fermi_level_per_eV_per_atom": 0.05, "mean_states_per_eV_per_atom_in_ranges_from_the_fermi_level": {"−1.5 to 0 eV": 1.15, "−0.3 to 0 eV": 0.43, "0 to 0.3 eV": 0.021, "0 to 1.5 eV": 0.2}, "shares_at_the_fermi_level_percent": {"Se 4p": 55, "Pd 4d": 37, "the rest": 8}, "states_at_the_fermi_level_per_eV_per_atom_of_its_element": {"Pd 4d": 0.037, "Se 4p": 0.055}}, "ground_state": {"method": "r²SCAN", "program": "our DFT code", "energy_above_hull_meV_per_atom": 0, "magnetic_order": "none"}, "notes_on_the_results": {"notes": ["Within 1.5 eV of the Fermi level the density of states, per eV and atom and averaged over about 0.1 eV, is highest (1.57) at −0.50 eV. Within 1.5 eV of the Fermi level it is lowest (0.021) at +0.15 eV.", "The remaining notes are on the crystal's structure and ground state.", "The ground state's bands, in r²SCAN, touch or overlap only slightly, and that functional can close a real gap."]}, "run_times": {"this_property": ["Our DFT code, r²SCAN single point with density of states (16 atoms, 180 k-points, 10×10×10 k-mesh for the density of states): 28 s on 16 vCPUs (AMD EPYC)."]}}